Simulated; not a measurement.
{"formula": "GdYZr2Sb2", "space_group": "I4mm", "property": "magnetic ground state among collinear orders", "method": {"name": "r²SCAN+rVV10", "program": "dft", "known_error": "On compounds whose moments are Gd's in our tests, it told rightly whether a magnet has a net moment or is an antiferromagnet in 74 of 88, and gave a net moment to 14 of the 68 antiferromagnets. Its competing phases and elements may have used any of our builds. Put on one zero, their energies agreed within 0.13 meV per atom in nine of ten, but about one magnetic run in fifty ended in another state."}, "notes": ["The moments are spins alone, and a site's is that within a sphere whose radius is about 0.4 of its atom's shortest bond.", "A label such as Sb1 counts that element's sites, in the structure's order.", "The values with spin–orbit coupling rest on a further run, with no atom moved and the spins started along c. All the others leave it out."], "caution": "Some of these results are doubtful; see the notes after them.", "structure": {"cell": {"a": 4.263, "c": 16.744}, "sites": [["Gd", "2a", 0, 0, 0], ["Y", "2a", 0, 0, 0.3558], ["Zr", "4b", 0, 0.5, 0.1785], ["Sb", "2a", 0, 0, 0.5478], ["Sb", "2a", 0, 0, 0.8091]], "relaxed_in": "r²SCAN+rVV10", "starting_structure": "a calculated one from the Open Quantum Materials Database"}, "values": {"magnetic_order": "antiferromagnetic", "kind_of_order_is_decided_in_this_method": false, "net_moment_μB_per_formula_unit": 0.0, "site_moments_μB": {"Gd": [7.3, -7.3], "Y": [0.15, -0.15], "Sb1": [0.06, -0.06]}, "with_spin_orbit": {"sizes_of_spin_moments_μB": {"Gd": 7.27, "Y": 0.15}}, "without_it_on_the_same_k_points": {"sizes_of_spin_moments_μB": {"Gd": 7.29, "Y": 0.15}}, "list_of_orders": [{"order": "parallel spins", "energy_meV_per_magnetic_atom": 0}, {"order": "the ground state's order", "energy_meV_per_magnetic_atom": 2.1}, {"order": "spins opposed in 1/4 of the Gd–Gd pairs at 4.26 Å (0.3 μB on only 1/4 of the Zr)", "energy_meV_per_magnetic_atom": 34}]}, "ground_state": {"method": "r²SCAN+rVV10", "program": "dft", "energy_above_hull_meV_per_atom": 8}, "notes_on_the_results": {"notes": ["By their coarse meshes of k-points, the list's energies can be several meV off.", "The magnetic order is undecided, since the lowest states are too close to rank with confidence. One of them has a net moment of 8.4 μB per formula unit, and the values are for another. Spins are parallel out to 8.53 Å, and opposed in all of the Gd–Gd pairs at 8.90 Å and in none at 9.53 Å. The spins form alternating (001) layers, 8.4 Å apart.", "This is the lowest state found from five collinear starts. The list's distances and energies, per Gd, are from rougher runs with fewer k-points, on the structure relaxed from parallel spins. With the full k-points, and relaxed only where that promised a gain, this state lies 0.8 meV per Gd below parallel spins. Relaxing this order promised next to no gain, so its structure is the one to which the parallel start relaxed. The list leaves out further states, from +49 up.", "r²SCAN+rVV10 can choose the wrong magnetic order in a metal."]}}